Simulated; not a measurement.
{"formula": "ZnO", "crystal": "ZnO", "space_group": "P6_3mc", "property": "how much a point defect lowers the lattice thermal conductivity", "of": {"defect": "Se on O's site", "site": "2b (0.3333, 0.6667, 0.3793)", "charge": 0, "unpaired_electrons": 0, "guest's_distance_from_that_site_in_r²SCAN_Å": 0.05, "masses_amu": {"Se": 79.0, "O": 16.0}, "1e20_per_cm3_as_percent_of_the_atoms": 0.12}, "series": ["Defects on O's site in ZnO, at a charge of 0, as scatterers of heat", "Se on O's site in ZnO, at each charge, as a scatterer of heat", "Se on O's site in different crystals, at a charge of 0, as a scatterer of heat"], "method": {"programs": "VASP 6.6.1 for the forces, phono3py 4.13 for three-phonon scattering and the Boltzmann equation, FourPhonon 1.3 for four-phonon scattering, and our own scripts for the sum over the three lowest branches, isotope scattering (by Tamura's formula), relaxations, force constants and T-matrix", "steps": ["The defect's spin and starting structure were taken from a separate search of ours in VASP, among several structures.", "It was relaxed in r²SCAN in supercells of 72 and 192 sites, and from r²SCAN's structure in HSE06 and in PBEsol in 72, each at that method's own lattice constants. Since one k-point can distort a defect in the small supercell, r²SCAN relaxed it there with 3 symmetric ones, and the force that one alone then leaves was taken out of the other two methods' relaxations. Its distances and stretching constants are given for the large supercell in r²SCAN, and for the small one in the other two.", "In each of those, force constants were calculated for the guest and its first neighbours, and for any far-moved or spin-bearing atoms and their neighbours, by moves of ±0.02 Å, with symmetry used for equivalent atoms. In r²SCAN's small supercell that was done for the nearest 18 atoms, out to about the second neighbours, and every method takes the outer ones' part from there. HSE06 and PBEsol take the change from the small supercell to the large one from r²SCAN. Further out, to about 9 Å, the change in the force constants comes from the defect's strain and the pure crystal's third-order constants.", "Each phonon's rate of scattering is the T-matrix's, which holds to all orders for one defect in an endless crystal (after Mingo and others, 2010). It's averaged over the defect's orientations, multiplied by the concentration, and added to the phonon's other rates. A rate that is given for a frequency is a weighted mean over the phonons within about 12% of it, each scaled to it as the fourth power (or within about 20% and as the square, for the pure crystal's). So near a sharp resonance it can be far from the rate at that very frequency. Mass and bonds interfere, so their separate parts don't add up to the whole. A resonance here is a frequency at which one scattering channel's phase shift rises through an odd multiple of π/2, where that channel scatters as strongly as it can. It may be sharp or very broad, and is counted only if the shift goes on by at least 0.1π before it falls back. The shifts are found with the crystal's spectrum smoothed over about 0.2% of its highest frequency, so a resonance that needs a sharper feature of that spectrum, such as a flat band's edge, isn't counted. In 200 tests on coarser grids of frequencies and wavevectors, 96% gave the same result within 3%. In the others the lowest resonance moved by up to 60%, or was found on only one grid.", "The pure crystal was relaxed in each method, at 0 K and with no thermal expansion. HSE06's was relaxed in r²SCAN with the hybrid's change in the forces and stress added, as found in a supercell of 72 atoms.", "Its harmonic force constants come from moving each atom by ±0.02 Å, in r²SCAN in a supercell of 192 atoms. HSE06's and PBEsol's are those, plus the method's own difference from r²SCAN in 72 atoms. Each supercell has one k-point, away from Γ, and a cutoff of 420 eV. The dipoles' long-range part has VASP's Born charges in PBEsol, and the electronic permittivity in r²SCAN from our DFT code. It's multiplied by 1.09 in HSE06 and 0.88 in PBEsol, as fitted to their distant force constants.", "Its third- and fourth-order constants were fitted to the forces in small, randomly shaken supercells, in r²SCAN and in PBEsol. HSE06 has no fit of its own. It takes r²SCAN's, with the third order multiplied by 0.94, the ratio of the two methods' cubic forces in one shaken supercell.", "The conductivity is the lattice's alone, with three-phonon, four-phonon and natural isotope scattering, and is a mean over directions unless one is named. Relaxation times were summed over a mesh of 10,625 wavevectors, except in the three lowest branches, which our own script summed over 6,000 distinct ones that crowd towards Γ. There the three- and four-phonon rates are interpolated, with the three-phonon ones near Γ calculated on meshes two and four times as fine. For longer waves than were calculated, both are taken to fall as the square of the frequency. What the full solution of the Boltzmann equation adds to the relaxation times' result was taken from a mesh of 2,025 wavevectors, and the tunnelling between branches was added."], "known_error": "This method missed our pass mark against measurements at 300 K. For 11 impurities that give few free carriers, r²SCAN's added thermal resistivity is typically off by a factor of 1.6, either way, where the mark was 1.5. The worst three are off by 2.5 to 3, and the conductivity itself typically by 22%. Of 21 pairs of their samples that differ clearly, 15 are in the right order. A twelfth impurity gave no result. No oxide is in that check. The change in the force constants is cut off beyond the nearest atoms, in every method alike. Against r²SCAN's own forces for a frozen sound wave, on ten dopants, that put the bonds' part of the scattering off by about 10% in the middle of the acoustic band, and by a typical factor of 1.5 (2.7 at worst) at the lowest frequencies tested, either way. Against published calculations of 12 defects, r²SCAN's added resistivity is within 40% for nine. For three shallow dopants it's about two to four times smaller than theirs, which we haven't explained."}, "results": {"r²SCAN": {"mean_conductivity_at_300_K_W_per_m_K": {"pure": 45.6, "1e17 per cm³": 45.6, "1e18 per cm³": 45.1, "1e19 per cm³": 41.7, "1e20 per cm³": 29.3, "1e21 per cm³": 13.1}, "defects_per_cm3_that_lower_it_by": {"a tenth": 1.2e+19, "half": 2.4e+20}, "with_1e20_defects_per_cm3": {"fall_at_300_K_percent": 36, "added_thermal_resistivity_at_300_K_m_K_per_kW": 12, "conductivity_at_300_K_with_part_of_the_scattering_W_per_m_K": {"the change of mass alone": 39.1, "the change of the bonds alone": 35.0}, "other_conductivities_W_per_m_K": {"across c, at 300 K": {"pure": 44.1, "with_defects": 28.0}, "along c, at 300 K": {"pure": 48.6, "with_defects": 31.8}, "at 200 K": {"pure": 77.9, "with_defects": 42.1}, "at 400 K": {"pure": 31.5, "with_defects": 22.3}, "at 600 K": {"pure": 18.9, "with_defects": 14.9}, "with boundaries that limit free paths to 20 nm, at 300 K": {"pure": 11.0, "with_defects": 9.28}, "with boundaries that limit free paths to 100 nm, at 300 K": {"pure": 22.2, "with_defects": 16.2}, "with boundaries that limit free paths to 1000 nm, at 300 K": {"pure": 36.3, "with_defects": 23.4}}, "below_which_half_of_the_heat_is_carried_by_relaxation_times_at_300_K": {"frequency_THz": {"pure": 2.4}, "free_path_nm": {"pure": 98}}, "mean_scattering_rates_of_phonons_at_300_K_per_ns": {"1.5 THz": {"by_the_defects": 8.3, "by_their_mass_alone": 0.99, "by_their_bonds_alone": 2.0, "in_the_pure_crystal": 14}, "2 THz": {"by_the_defects": 86, "by_their_mass_alone": 4.0, "by_their_bonds_alone": 13, "in_the_pure_crystal": 22}, "3 THz": {"by_the_defects": 45, "by_their_mass_alone": 16, "by_their_bonds_alone": 43, "in_the_pure_crystal": 72}, "4 THz": {"by_the_defects": 42, "by_their_mass_alone": 9.6, "by_their_bonds_alone": 38, "in_the_pure_crystal": 120}}}, "lowest_resonance": {"frequency_THz": 2.2}, "the_guest's_neighbours": [{"to": "3 Zn", "distance_Å": 2.33, "stretching_constant_eV_per_Å2": 7.3}, {"to": "1 Zn", "distance_Å": 2.35, "stretching_constant_eV_per_Å2": 6.5}], "O's_neighbours_in_the_pure_crystal": [{"to": "3 Zn", "distance_Å": 1.97, "stretching_constant_eV_per_Å2": 6.0}, {"to": "1 Zn", "distance_Å": 1.98, "stretching_constant_eV_per_Å2": 5.6}], "principal_stiffnesses_against_moving_that_atom_alone_eV_per_Å2": {"Se": [13.3, 13.5, 13.5], "O in the pure crystal": [12.5, 13.2, 13.2]}}, "HSE06": {"mean_conductivity_at_300_K_W_per_m_K": {"pure": 51.5, "1e17 per cm³": 51.5, "1e18 per cm³": 50.9, "1e19 per cm³": 46.7, "1e20 per cm³": 32.7, "1e21 per cm³": 15.0}, "defects_per_cm3_that_lower_it_by": {"a tenth": 1.1e+19, "half": 2.3e+20}, "with_1e20_defects_per_cm3": {"fall_at_300_K_percent": 37, "added_thermal_resistivity_at_300_K_m_K_per_kW": 11, "conductivity_at_300_K_with_part_of_the_scattering_W_per_m_K": {"the change of mass alone": 44.0, "the change of the bonds alone": 39.6}, "other_conductivities_W_per_m_K": {"across c, at 300 K": {"pure": 50.4, "with_defects": 31.8}, "along c, at 300 K": {"pure": 53.7, "with_defects": 34.5}, "at 200 K": {"pure": 88.8, "with_defects": 47.8}, "at 400 K": {"pure": 35.4, "with_defects": 24.7}, "at 600 K": {"pure": 21.1, "with_defects": 16.4}, "with boundaries that limit free paths to 20 nm, at 300 K": {"pure": 11.0, "with_defects": 9.24}, "with boundaries that limit free paths to 100 nm, at 300 K": {"pure": 22.6, "with_defects": 16.3}, "with boundaries that limit free paths to 1000 nm, at 300 K": {"pure": 39.1, "with_defects": 24.7}}, "below_which_half_of_the_heat_is_carried_by_relaxation_times_at_300_K": {"frequency_THz": {"pure": 2.3}, "free_path_nm": {"pure": 140}}, "mean_scattering_rates_of_phonons_at_300_K_per_ns": {"1.5 THz": {"by_the_defects": 6.2, "by_their_mass_alone": 0.84, "by_their_bonds_alone": 1.6, "in_the_pure_crystal": 11}, "2 THz": {"by_the_defects": 69, "by_their_mass_alone": 3.2, "by_their_bonds_alone": 9.7, "in_the_pure_crystal": 18}, "3 THz": {"by_the_defects": 45, "by_their_mass_alone": 19, "by_their_bonds_alone": 49, "in_the_pure_crystal": 66}, "4 THz": {"by_the_defects": 47, "by_their_mass_alone": 11, "by_their_bonds_alone": 42, "in_the_pure_crystal": 130}}}, "lowest_resonance": {"frequency_THz": 2.3}, "the_guest's_neighbours": [{"to": "3 Zn", "distance_Å": 2.31, "stretching_constant_eV_per_Å2": 8.0}, {"to": "1 Zn", "distance_Å": 2.35, "stretching_constant_eV_per_Å2": 6.6}], "O's_neighbours_in_the_pure_crystal": [{"to": "3 Zn", "distance_Å": 1.98, "stretching_constant_eV_per_Å2": 5.6}, {"to": "1 Zn", "distance_Å": 1.99, "stretching_constant_eV_per_Å2": 5.2}], "principal_stiffnesses_against_moving_that_atom_alone_eV_per_Å2": {"Se": [13.2, 13.5, 13.5], "O in the pure crystal": [12.5, 13.2, 13.2]}}, "PBEsol": {"mean_conductivity_at_300_K_W_per_m_K": {"pure": 44.0, "1e17 per cm³": 43.9, "1e18 per cm³": 43.4, "1e19 per cm³": 39.8, "1e20 per cm³": 27.8, "1e21 per cm³": 12.7}, "defects_per_cm3_that_lower_it_by": {"a tenth": 1.1e+19, "half": 2.3e+20}, "with_1e20_defects_per_cm3": {"fall_at_300_K_percent": 37, "added_thermal_resistivity_at_300_K_m_K_per_kW": 13, "conductivity_at_300_K_with_part_of_the_scattering_W_per_m_K": {"the change of mass alone": 37.7, "the change of the bonds alone": 33.1}, "other_conductivities_W_per_m_K": {"across c, at 300 K": {"pure": 42.8, "with_defects": 26.7}, "along c, at 300 K": {"pure": 46.3, "with_defects": 30.0}, "at 200 K": {"pure": 75.2, "with_defects": 40.0}, "at 400 K": {"pure": 30.4, "with_defects": 21.2}, "at 600 K": {"pure": 17.9, "with_defects": 14.0}, "with boundaries that limit free paths to 20 nm, at 300 K": {"pure": 10.4, "with_defects": 8.69}, "with boundaries that limit free paths to 100 nm, at 300 K": {"pure": 20.8, "with_defects": 15.1}, "with boundaries that limit free paths to 1000 nm, at 300 K": {"pure": 34.5, "with_defects": 22.0}}, "below_which_half_of_the_heat_is_carried_by_relaxation_times_at_300_K": {"frequency_THz": {"pure": 2.2}, "free_path_nm": {"pure": 110}}, "mean_scattering_rates_of_phonons_at_300_K_per_ns": {"1.5 THz": {"by_the_defects": 13, "by_their_mass_alone": 1.1, "by_their_bonds_alone": 2.9, "in_the_pure_crystal": 13}, "2 THz": {"by_the_defects": 120, "by_their_mass_alone": 4.5, "by_their_bonds_alone": 22, "in_the_pure_crystal": 22}, "3 THz": {"by_the_defects": 44, "by_their_mass_alone": 14, "by_their_bonds_alone": 42, "in_the_pure_crystal": 77}, "4 THz": {"by_the_defects": 42, "by_their_mass_alone": 8.2, "by_their_bonds_alone": 37, "in_the_pure_crystal": 120}}}, "lowest_resonance": {"frequency_THz": 2.1}, "the_guest's_neighbours": [{"to": "3 Zn", "distance_Å": 2.31, "stretching_constant_eV_per_Å2": 7.7}, {"to": "1 Zn", "distance_Å": 2.34, "stretching_constant_eV_per_Å2": 6.6}], "O's_neighbours_in_the_pure_crystal": [{"to": "4 Zn", "distance_Å": 1.97, "stretching_constant_eV_per_Å2": 5.6}], "principal_stiffnesses_against_moving_that_atom_alone_eV_per_Å2": {"Se": [12.7, 12.8, 12.8], "O in the pure crystal": [12.1, 12.6, 12.6]}}}, "agreement": "At 300 K, 1e20 of these defects per cm³ lower the mean conductivity by 36% in r²SCAN, 37% in HSE06 and 37% in PBEsol. So the methods agree closely on the added resistivity, whose largest value is 1.18 times the smallest. Beside that of the O that it replaces, the guest's mean stiffness is 3% higher in r²SCAN, 3% higher in HSE06 and 3% higher in PBEsol. In every method the change of the bonds alone scatters more than that of mass. The lowest resonance is at 2.2 THz in r²SCAN, 2.3 THz in HSE06 and 2.1 THz in PBEsol.", "structure": {"host": {"cell_in_Å": {"r²SCAN": {"a": 3.241, "c": 5.22}, "HSE06": {"a": 3.255, "c": 5.244}, "PBEsol": {"a": 3.236, "c": 5.225}}, "sites_in_r²SCAN": [["Zn", "2b", 0.3333, 0.6667, -0.0003], ["O", "2b", 0.3333, 0.6667, 0.3793]], "starting_structure": "a measured one from the Crystallography Open Database"}, "the_guest's_place_in_r²SCAN_as_fractions_of_the_cell": [0.333, 0.666, 0.37], "nearby_atoms_in_r²SCAN_in_Å_from_the_guest_with_x_along_a_and_y_in_the_plane_of_a_and_b": [["Se", 0.0, 0.0, 0.0], ["Zn", 1.89, -1.09, 0.8], ["Zn", 0.0, 2.18, 0.8], ["Zn", -1.89, -1.09, 0.8], ["Zn", 0.0, 0.0, -2.35], ["Zn", 0.0, 0.0, 3.23], ["O", -1.67, -0.97, -2.69], ["O", 1.68, -0.97, -2.69], ["O", 0.0, 1.94, -2.69], ["O", -1.66, 2.89, 0.04], ["O", 1.67, -2.88, 0.04], ["O", -3.33, 0.0, 0.04], ["O", -1.67, -2.88, 0.04], ["O", 3.34, 0.0, 0.04], ["O", 1.66, 2.89, 0.04], ["O", 1.67, -0.96, 2.75], ["O", 0.0, 1.93, 2.75], ["O", -1.67, -0.96, 2.75]]}, "notes": {"on all the methods": ["These values are for this defect alone, spread at random, with no clusters or precipitates. The higher concentrations may be far more than the crystal can dissolve.", "Spin–orbit coupling is left out.", "In r²SCAN, the added resistivity at 1e20 per cm³ changes by 4% without the finest mesh of wavevectors, by relaxation times, and by 4.6% if the second neighbours' own force constants come from the strain alone.", "The pure crystal's own force constants and scattering rates were calculated once beforehand, in 715 core-hours, which the runs below leave out."]}, "run_times": ["r²SCAN relaxation in VASP, 3 runs (72 to 192 atoms): 1,382 to 3,397 s each on 32 vCPUs (AMD EPYC).", "r²SCAN relaxation in VASP (72 atoms): 250 s on 16 vCPUs (Intel Xeon).", "r²SCAN force constants in VASP, 2 runs (72 atoms): 1,628 to 2,092 s each on 16 vCPUs (Intel Xeon).", "the change in the force constants, and the supercell's stability, 8 runs: 1 to 3 s each on 4 vCPUs (AMD EPYC, Intel Xeon).", "r²SCAN force constants in VASP, 4 runs (192 atoms): 3,498 to 6,969 s each on 32 vCPUs (AMD EPYC, Intel Xeon).", "the T-matrix, and the Boltzmann equation in phono3py, 3 runs: 172 to 266 s each on 16 vCPUs (AMD EPYC, Intel Xeon).", "the scattering's phase shifts, for any resonances, 3 runs: 52 to 64 s each on 16 vCPUs (AMD EPYC).", "HSE06 relaxation in VASP (72 atoms): 767 s on 32 vCPUs (AMD EPYC).", "HSE06 force constants in VASP, 4 runs (72 atoms): 1,129 to 1,962 s each on 32 vCPUs (AMD EPYC, Intel Xeon).", "PBEsol relaxation in VASP (72 atoms): 150 s on 16 vCPUs (Intel Xeon).", "PBEsol force constants in VASP (72 atoms): 891 s on 16 vCPUs (Intel Xeon)."]}